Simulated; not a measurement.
{"formula": "C12H12BN8Tl", "space_group": "P-1", "property": "spin–orbit splittings at the band edges", "method": {"name": "r²SCAN with spin–orbit coupling", "program": "dft", "known_error": "In our tests on 11 semiconductors with no atom heavier than tellurium, r²SCAN's split-off energies were typically 5% under the measured ones (in Carrier and Wei, arXiv:cond-mat/0403409), while its gaps are usually too narrow, and its spin splittings have had only one test against measurement (Sakano et al., arXiv:1205.3005)."}, "notes": ["The bands, and so the gap, were made self-consistent with spin–orbit coupling, with no atom moved.", "The crystal has an inversion, which with time reversal keeps every level twofold, so no band's spins are split.", "Coordinates of k are in the reciprocal axes of the conventional cell.", "The remaining notes are on the crystal's structure and ground state.", "The gap in r²SCAN+rVV10 is typically 20 to 30% too narrow, by our tests.", "With spin–orbit coupling a gap in r²SCAN+rVV10 is usually too narrow, so it needn't be nearer the real one than the gap without."], "structure": {"cell": {"a": 8.27, "b": 8.737, "c": 10.159, "alpha": 92.44, "beta": 100.66, "gamma": 104.99}, "sites": [["Tl", "2i", 0.0367, 0.3221, 0.1241], ["B", "2i", 0.3998, 0.2877, 0.7227], ["C", "2i", 0.1597, 0.6939, 0.3157], ["C", "2i", 0.1997, 0.0326, 0.7872], ["C", "2i", 0.2026, 0.3025, 0.4944], ["C", "2i", 0.2003, 0.0903, 0.3792], ["C", "2i", 0.2511, 0.4855, 0.8076], ["C", "2i", 0.2511, 0.0727, 1.0027], ["C", "2i", 0.3045, 0.0956, 0.5017], ["C", "2i", 0.3035, 0.7464, 0.1608], ["C", "2i", 0.3195, 0.6789, 0.3661], ["C", "2i", 0.3502, 0.2024, 0.9572], ["C", "2i", 0.3834, 0.7071, 0.7459], ["C", "2i", 0.4676, 0.5975, 0.7178], ["N", "2i", 0.1371, 0.2214, 0.3753], ["N", "2i", 0.1569, 0.967, 0.8949], ["N", "2i", 0.1503, 0.7368, 0.1864], ["N", "2i", 0.2476, 0.6356, 0.8025], ["N", "2i", 0.3056, 0.2319, 0.5759], ["N", "2i", 0.3168, 0.1761, 0.8189], ["N", "2i", 0.3824, 0.4554, 0.7581], ["N", "2i", 0.4121, 0.7129, 0.2664], ["H", "2i", 0.0535, 0.6806, 0.366], ["H", "2i", 0.1475, 0.9797, 0.6853], ["H", "2i", 0.1594, 0.3948, 0.8449], ["H", "2i", 0.1649, -0.0004, 0.2958], ["H", "2i", 0.1806, 0.4139, 0.5252], ["H", "2i", 0.2421, 0.0485, 0.1045], ["H", "2i", 0.3411, 0.7786, 0.0673], ["H", "2i", 0.3756, 0.0149, 0.5423], ["H", "2i", 0.3757, 0.6518, 0.4637], ["H", "2i", 0.4146, 0.8325, 0.7323], ["H", "2i", 0.4383, 0.3099, 1.0101], ["H", "2i", 0.42, 0.3915, 0.3246]], "relaxed_in": "r²SCAN+rVV10", "starting_structure": "a measured one from the Crystallography Open Database"}, "values": {"r²SCAN_gap_without_the_coupling_eV": 4.47, "r²SCAN_gap_with_the_coupling_eV": 4.35, "valence_top_at": "near k = (0.17, 0.25, 0.08)", "conduction_bottom_at": "zone-boundary point k = (−0.5, 0.5, 0.5)", "valence_spin_splitting_meV": 0, "valence_spin_splitting_coefficient_α_eV_Å": 0, "conduction_spin_splitting_meV": 0, "conduction_spin_splitting_coefficient_α_eV_Å": 0}, "ground_state": {"method": "r²SCAN+rVV10", "program": "dft", "energy_above_hull_meV_per_atom": 178, "magnetic_order": "none"}, "notes_on_the_results": {"notes": ["Without the coupling, neither edge is a threefold level that lies clear of the other bands, so no split-off energy is given."]}, "run_times": {"this_property": ["r²SCAN single point, 2 runs (68 atoms): 12 s (18 k-points) and 28 s (72 k-points) on 16 vCPUs (AMD EPYC).", "r²SCAN single point with band energies, 2 runs (68 atoms, 18 k-points): 30 s (bands at 66 k-points) and 33 s (bands at 67 k-points) on 16 vCPUs (AMD EPYC).", "r²SCAN+SOC single point with band energies (68 atoms, 18 k-points, with a search for the band edges over many further k-points): 47 s on 16 vCPUs (AMD EPYC).", "Together these used 40 vCPU-minutes."]}}